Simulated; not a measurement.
{"material": "monolayer Bi₂Se₃ on HfTe₂", "family": "contacts to monolayer semiconductors", "design": {"channel": "Bi2Se3", "contact": "HfTe2", "face": null}, "system": "monolayer Bi₂Se₃ on HfTe₂", "channel": "Bi₂Se₃", "contact": "HfTe₂", "contact_structure": "1T", "contact_face": "(0001)", "method": "One unstrained sheet on a slab of the contact, relaxed in r²SCAN+rVV10 by our DFT code, with 0.1 eV of Gaussian smearing, from a structure that the learned potential PET-MAD had chosen and relaxed. The Fermi level and the electrostatic potential are from r²SCAN+rVV10 single points in our DFT code. The work of separation is from r²SCAN+rVV10 single points on the whole and its two parts, in our DFT code. The free sheet's HSE06 band edges, from our DFT code, with spin–orbit shifts from HSE06 runs with and without the coupling in our DFT code, are placed by the electrostatic potential at the sheet's innermost atoms. The values are the cells' weighted mean. The check against measurements used spin–orbit shifts from r²SCAN+rVV10 in VASP, and wasn't repeated with the shifts that are used here.", "check_against_measurements": {"summary": "Against published spectra of 18 monolayers on clean conductors (such as those of Bruix et al.), hole barriers were 0.20 eV off (root mean square, and 0.64 at worst), and the change from one channel to another 0.13 eV off, while three monolayer transistors' electron barriers (Xing et al. and Liu et al.) were 0.16 to 0.63 eV under the calculated ones. The change from one contact to another is much less sure: in those spectra it was 0.23 eV off, no better than predicting no change (0.20), and in devices, mostly of thicker flakes that were calculated as one sheet, it was 0.34 eV off against 0.42, a gain that rests on one laboratory's series, with only 5 of 14 large calculated changes measured at half their size or more. One more measured contact gave no result, as its relaxation didn't settle. A later comparison, with one spectrum each of MoSSe, WSSe, PtTe₂, phosphorene, arsenene and PbI₂ (such as that of Sakano et al.), was worse: their hole barriers were 0.38 eV off (0.73 for phosphorene), and a change of channel 0.41 eV, against 0.73 for predicting none. Beyond those, only the dichalcogenides of Mo and W, PtSe₂, InSe and GaSe were compared. The other properties, the metallic compounds and most of the other contacts weren't.", "properties": {"electron barrier": {"bar": "missed, with an error of 0.23 eV in a change of contact in spectra, against 0.20 for predicting no change, though it met the bar in devices and, over all the spectra, for a change of channel", "least_change_taken_as_resolved": "0.45 eV"}, "hole barrier": {"bar": "missed, with an error of 0.23 eV in a change of contact in spectra, against 0.20 for predicting no change, though it met the bar in devices and, over all the spectra, for a change of channel", "least_change_taken_as_resolved": "0.45 eV"}}, "failed": {"a barrier's change between two contacts, against spectra": "an error in a change of 0.23 eV, against a bar of 0.40 and 0.20 for predicting no change, though it beat that against devices"}}, "limits": "This is an ideal, clean and static contact to an undoped sheet, unlike a metal that is evaporated straight onto one. The free sheet's edges are moved rigidly, which leaves out the contact's screening of the gap and the mixing of their states. Barriers read from transistors can be far lower. Only pure Fe, Co and Ni have spin, and no charge density wave is looked for, though a contact's free top layer can relax into one. The sheet can shift one thin slab's work function by up to about 0.3 eV.", "caution": "Some of these results are doubtful; see the notes after them.", "definitions": "The electron barrier is the sheet's conduction edge less the Fermi level, and the hole barrier the Fermi level less its valence edge. The spacing is between the two facing planes of atoms. The work of separation parts the two without letting either relax.", "free_sheet": {"structure": "quintuple layer", "lattice_A": [4.129, 4.129], "ionisation_energy_eV": 6.283, "electron_affinity_eV": 5.511}, "values": {"electron_barrier_eV": -0.555, "hole_barrier_eV": 1.327, "work_function_of_slab_underside_eV": 4.871, "vacuum_level_change_on_adding_sheet_eV": 0.094, "rigid_work_of_separation_J_per_m2": 0.238, "spacing_between_outer_planes_A": 3.463}, "cells": [{"contact_thickness": "2 layers", "contact_strains": [-0.0021, -0.0021], "area_A2": 177.22, "weight": 1, "values": {"electron_barrier_eV": -0.555, "hole_barrier_eV": 1.327, "work_function_of_slab_underside_eV": 4.871, "vacuum_level_change_on_adding_sheet_eV": 0.094, "rigid_work_of_separation_J_per_m2": 0.238, "spacing_between_outer_planes_A": 3.463}, "largest_force_eV_per_A": 0.009, "structure_from_learned_potential": {"cell_A": [[0.0, 14.305, 0.0], [-12.388, -7.152, 0.0], [0.0, 0.0, 34.899]], "symbols": ["Bi", "Bi", "Se", "Se", "Se", "Bi", "Bi", "Se", "Se", "Se", "Bi", "Bi", "Se", "Se", "Se", "Bi", "Bi", "Se", "Se", "Se", "Bi", "Bi", "Se", "Se", "Se", "Bi", "Bi", "Se", "Se", "Se", "Bi", "Bi", "Se", "Se", "Se", "Bi", "Bi", "Se", "Se", "Se", "Bi", "Bi", "Se", "Se", "Se", "Bi", "Bi", "Se", "Se", "Se", "Bi", "Bi", "Se", "Se", "Se", "Bi", "Bi", "Se", "Se", "Se", "Te", "Te", "Te", "Te", "Te", "Te", "Te", "Te", "Te", "Te", "Te", "Te", "Te", "Hf", "Hf", "Hf", "Hf", "Hf", "Hf", "Hf", "Hf", "Hf", "Hf", "Hf", "Hf", "Hf", "Te", "Te", "Te", "Te", "Te", "Te", "Te", "Te", "Te", "Te", "Te", "Te", "Te", "Te", "Te", "Te", "Te", "Te", "Te", "Te", "Te", "Te", "Te", "Te", "Te", "Te", "Hf", "Hf", "Hf", "Hf", "Hf", "Hf", "Hf", "Hf", "Hf", "Hf", "Hf", "Hf", "Hf", "Te", "Te", "Te", "Te", "Te", "Te", "Te", "Te", "Te", "Te", "Te", "Te", "Te"], "positions_A": [[-17.062, 4.889, 26.331], [-14.974, 6.093, 22.415], [-17.038, 7.273, 24.375], [-17.058, 4.898, 20.859], [-14.978, 6.086, 27.875], [-12.929, 4.895, 26.314], [-10.857, 6.085, 22.419], [-12.915, 7.288, 24.344], [-12.918, 4.904, 20.839], [-10.868, 6.081, 27.875], [-14.986, 8.471, 26.331], [-12.903, 9.685, 22.435], [-14.969, 10.872, 24.384], [-14.944, 8.506, 20.877], [-12.924, 9.674, 27.887], [-17.056, 12.046, 26.348], [-14.983, 13.266, 22.471], [-17.064, 14.442, 24.387], [-17.04, 12.056, 20.933], [-14.993, 13.261, 27.893], [-10.869, 8.476, 26.331], [-8.803, 9.668, 22.436], [-10.853, 10.876, 24.395], [-10.848, 8.482, 20.86], [-8.812, 9.656, 27.897], [-12.922, 12.061, 26.341], [-10.846, 13.262, 22.436], [-12.916, 14.456, 24.379], [-12.913, 12.106, 20.89], [-10.86, 13.26, 27.899], [-14.998, 15.631, 26.334], [-12.923, 16.833, 22.418], [-14.992, 18.017, 24.347], [-15.024, 15.648, 20.884], [-12.928, 16.834, 27.877], [-6.749, 8.47, 26.343], [-4.681, 9.673, 22.44], [-6.742, 10.856, 24.396], [-6.763, 8.452, 20.895], [-4.676, 9.662, 27.889], [-8.801, 12.048, 26.342], [-6.716, 13.236, 22.434], [-8.78, 14.428, 24.399], [-8.789, 12.058, 20.866], [-6.716, 13.232, 27.898], [-10.857, 15.626, 26.334], [-8.777, 16.806, 22.438], [-10.855, 18.005, 24.348], [-10.842, 15.635, 20.861], [-8.785, 16.815, 27.89], [-6.726, 15.611, 26.342], [-4.636, 16.814, 22.466], [-6.718, 17.994, 24.387], [-6.677, 15.613, 20.887], [-4.645, 16.814, 27.892], [-8.801, 19.192, 26.333], [-6.737, 20.385, 22.475], [-8.807, 21.582, 24.375], [-8.774, 19.167, 20.883], [-6.741, 20.38, 27.892], [-0.001, 0.008, 17.455], [-0.968, 3.838, 17.417], [-3.834, 1.111, 17.422], [-6.662, -1.646, 17.469], [-9.512, -4.397, 17.464], [-1.886, 7.67, 17.409], [-4.756, 4.958, 17.364], [-7.618, 2.23, 17.428], [-10.475, -0.558, 17.465], [-2.844, 11.539, 17.454], [-5.678, 8.796, 17.415], [-8.544, 6.081, 17.416], [-11.414, 3.306, 17.456], [-1.601, 1.625, 15.687], [-2.523, 5.48, 15.64], [-5.412, 2.745, 15.651], [-8.253, -0.003, 15.715], [-11.108, -2.767, 15.708], [-3.454, 9.34, 15.679], [-6.336, 6.617, 15.642], [-9.208, 3.872, 15.689], [-12.039, 1.091, 15.702], [-4.442, -1.122, 15.709], [-7.288, -3.851, 15.708], [-10.165, 7.714, 15.703], [-0.621, 12.097, 15.712], [-2.221, -0.572, 13.944], [-3.17, 3.276, 13.904], [-6.04, 0.523, 13.937], [-8.883, -2.2, 13.957], [-11.75, -4.952, 13.943], [-4.104, 7.162, 13.898], [-6.998, 4.407, 13.905], [-9.829, 1.65, 13.946], [-0.277, 6.048, 13.929], [-5.071, 11.001, 13.943], [-7.947, 8.28, 13.93], [-10.801, 5.516, 13.943], [-1.235, 9.905, 13.94], [0.0, 0.0, 10.504], [-0.953, 3.851, 10.504], [-3.812, 1.1, 10.504], [-6.671, -1.651, 10.504], [-9.53, -4.402, 10.504], [-1.906, 7.703, 10.504], [-4.765, 4.952, 10.504], [-7.624, 2.201, 10.504], [-10.482, -0.55, 10.504], [-2.859, 11.554, 10.504], [-5.718, 8.803, 10.504], [-8.577, 6.052, 10.504], [-11.436, 3.301, 10.504], [-1.588, 1.651, 8.755], [-2.541, 5.502, 8.755], [-5.4, 2.751, 8.755], [-8.259, 0.0, 8.755], [-11.118, -2.751, 8.755], [-3.494, 9.353, 8.755], [-6.353, 6.602, 8.755], [-9.212, 3.851, 8.755], [-12.071, 1.1, 8.755], [-4.447, -1.1, 8.755], [-7.306, -3.851, 8.755], [-10.165, 7.703, 8.755], [-0.635, 12.104, 8.755], [-2.224, -0.55, 7.0], [-3.176, 3.301, 7.0], [-6.035, 0.55, 7.0], [-8.894, -2.201, 7.0], [-11.753, -4.952, 7.0], [-4.13, 7.152, 7.0], [-6.988, 4.402, 7.0], [-9.847, 1.651, 7.0], [-0.318, 6.052, 7.0], [-5.082, 11.004, 7.0], [-7.941, 8.253, 7.0], [-10.8, 5.502, 7.0], [-1.271, 9.903, 7.0]]}, "structure_after_dft": {"cell_A": [[0.0, 14.305, 0.0], [-12.388, -7.152, 0.0], [0.0, 0.0, 34.899]], "symbols": ["Bi", "Bi", "Se", "Se", "Se", "Bi", "Bi", "Se", "Se", "Se", "Bi", "Bi", "Se", "Se", "Se", "Bi", "Bi", "Se", "Se", "Se", "Bi", "Bi", "Se", "Se", "Se", "Bi", "Bi", "Se", "Se", "Se", "Bi", "Bi", "Se", "Se", "Se", "Bi", "Bi", "Se", "Se", "Se", "Bi", "Bi", "Se", "Se", "Se", "Bi", "Bi", "Se", "Se", "Se", "Bi", "Bi", "Se", "Se", "Se", "Bi", "Bi", "Se", "Se", "Se", "Te", "Te", "Te", "Te", "Te", "Te", "Te", "Te", "Te", "Te", "Te", "Te", "Te", "Hf", "Hf", "Hf", "Hf", "Hf", "Hf", "Hf", "Hf", "Hf", "Hf", "Hf", "Hf", "Hf", "Te", "Te", "Te", "Te", "Te", "Te", "Te", "Te", "Te", "Te", "Te", "Te", "Te", "Te", "Te", "Te", "Te", "Te", "Te", "Te", "Te", "Te", "Te", "Te", "Te", "Te", "Hf", "Hf", "Hf", "Hf", "Hf", "Hf", "Hf", "Hf", "Hf", "Hf", "Hf", "Hf", "Hf", "Te", "Te", "Te", "Te", "Te", "Te", "Te", "Te", "Te", "Te", "Te", "Te", "Te"], "positions_A": [[-17.057, 4.896, 26.288], [-14.98, 6.089, 22.387], [-17.045, 7.27, 24.346], [-17.064, 4.897, 20.83], [-14.978, 6.09, 27.837], [-12.921, 4.9, 26.281], [-10.861, 6.085, 22.392], [-12.919, 7.286, 24.318], [-12.923, 4.9, 20.816], [-10.862, 6.086, 27.836], [-14.984, 8.475, 26.288], [-12.909, 9.676, 22.408], [-14.975, 10.866, 24.348], [-14.956, 8.494, 20.849], [-12.922, 9.672, 27.843], [-17.05, 12.051, 26.297], [-14.983, 13.261, 22.439], [-17.062, 14.441, 24.35], [-17.044, 12.051, 20.9], [-14.99, 13.256, 27.846], [-10.858, 8.482, 26.287], [-8.806, 9.669, 22.4], [-10.855, 10.873, 24.364], [-10.854, 8.478, 20.83], [-8.803, 9.659, 27.852], [-12.915, 12.06, 26.294], [-10.849, 13.256, 22.399], [-12.913, 14.451, 24.349], [-12.915, 12.091, 20.86], [-10.86, 13.256, 27.854], [-14.987, 15.632, 26.29], [-12.922, 16.831, 22.393], [-14.991, 18.015, 24.324], [-15.019, 15.646, 20.861], [-12.925, 16.831, 27.838], [-6.737, 8.479, 26.295], [-4.679, 9.674, 22.415], [-6.742, 10.857, 24.367], [-6.76, 8.459, 20.863], [-4.668, 9.664, 27.845], [-8.793, 12.053, 26.295], [-6.724, 13.234, 22.397], [-8.783, 14.429, 24.37], [-8.795, 12.053, 20.826], [-6.717, 13.239, 27.854], [-10.849, 15.627, 26.289], [-8.787, 16.806, 22.408], [-10.854, 18.008, 24.324], [-10.852, 15.629, 20.831], [-8.785, 16.82, 27.846], [-6.724, 15.618, 26.293], [-4.647, 16.809, 22.432], [-6.723, 17.998, 24.35], [-6.698, 15.607, 20.853], [-4.648, 16.818, 27.846], [-8.792, 19.201, 26.289], [-6.74, 20.388, 22.437], [-8.806, 21.588, 24.342], [-8.785, 19.168, 20.853], [-6.733, 20.386, 27.845], [-0.006, 0.003, 17.4], [-0.968, 3.834, 17.372], [-3.833, 1.104, 17.375], [-6.667, -1.648, 17.415], [-9.519, -4.401, 17.409], [-1.892, 7.676, 17.365], [-4.764, 4.954, 17.326], [-7.627, 2.222, 17.381], [-10.482, -0.56, 17.412], [-2.85, 11.543, 17.4], [-5.69, 8.799, 17.369], [-8.559, 6.074, 17.371], [-11.425, 3.303, 17.402], [-1.599, 1.636, 15.632], [-2.532, 5.49, 15.603], [-5.412, 2.749, 15.61], [-8.26, 0.001, 15.661], [-11.114, -2.758, 15.655], [-3.471, 9.349, 15.628], [-6.346, 6.616, 15.605], [-9.213, 3.868, 15.636], [-12.053, 1.097, 15.646], [-4.448, -1.111, 15.65], [-7.297, -3.846, 15.655], [-10.168, 7.714, 15.646], [-0.629, 12.103, 15.65], [-2.226, -0.566, 13.895], [-3.175, 3.284, 13.868], [-6.045, 0.531, 13.892], [-8.89, -2.2, 13.909], [-11.753, -4.951, 13.896], [-4.115, 7.16, 13.865], [-6.999, 4.406, 13.869], [-9.838, 1.649, 13.899], [-0.291, 6.048, 13.887], [-5.078, 11.004, 13.896], [-7.948, 8.274, 13.887], [-10.804, 5.513, 13.895], [-1.248, 9.904, 13.893], [0.0, 0.0, 10.604], [-0.953, 3.851, 10.604], [-3.812, 1.1, 10.604], [-6.671, -1.651, 10.604], [-9.53, -4.402, 10.604], [-1.906, 7.703, 10.604], [-4.765, 4.952, 10.604], [-7.624, 2.201, 10.604], [-10.482, -0.55, 10.604], [-2.859, 11.554, 10.604], [-5.718, 8.803, 10.604], [-8.577, 6.052, 10.604], [-11.436, 3.301, 10.604], [-1.588, 1.651, 8.858], [-2.541, 5.502, 8.858], [-5.4, 2.751, 8.858], [-8.259, 0.0, 8.858], [-11.118, -2.751, 8.858], [-3.494, 9.353, 8.858], [-6.353, 6.602, 8.858], [-9.212, 3.851, 8.858], [-12.071, 1.1, 8.858], [-4.447, -1.1, 8.858], [-7.306, -3.851, 8.858], [-10.165, 7.703, 8.858], [-0.635, 12.104, 8.858], [-2.224, -0.55, 7.107], [-3.176, 3.301, 7.107], [-6.035, 0.55, 7.107], [-8.894, -2.201, 7.107], [-11.753, -4.952, 7.107], [-4.13, 7.152, 7.107], [-6.988, 4.402, 7.107], [-9.847, 1.651, 7.107], [-0.318, 6.052, 7.107], [-5.082, 11.004, 7.107], [-7.941, 8.253, 7.107], [-10.8, 5.502, 7.107], [-1.271, 9.903, 7.107]]}}], "notes_on_the_results": {"notes": ["in the slab's own method the sheet's conduction edge lies at −0.05 eV from the Fermi level, so with 0.1 eV of smearing electrons enter that band and hold the Fermi level there; the electron barrier uses HSE06's edge with its spin–orbit shift, which lies at −0.51 eV from that one", "a negative electron barrier means that there is none, and its size is overstated, by up to 0.51 eV, since in the slab's own method, which has no spin–orbit coupling, that band begins to fill so much later"]}, "run_times": ["starting structure from the learned potential PET-MAD (138 atoms): 31 s on 16 vCPUs (Intel Xeon).", "r²SCAN+rVV10 relaxation in our DFT code (138 atoms): 2,833 s on 60 vCPUs (AMD EPYC).", "r²SCAN+rVV10 single point in our DFT code (138 atoms): 536 s on 60 vCPUs (AMD EPYC).", "r²SCAN+rVV10 single points on the whole and its two parts in our DFT code (138 atoms): 390 s on 60 vCPUs (AMD EPYC).", "HSE06 run on the free sheet of Bi₂Se₃ for its spin–orbit shifts, without the coupling, started from r²SCAN, in our DFT code (5 atoms): 58 s on 16 vCPUs (Intel Xeon).", "HSE06 run on the free sheet of Bi₂Se₃ for its spin–orbit shifts, with the coupling, started from r²SCAN, in our DFT code (5 atoms): 725 s on 16 vCPUs (Intel Xeon)."]}